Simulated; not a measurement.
{"formula": "Sr2MgZn2Sn2(PO4)4", "space_group": "P1", "property": "Mössbauer parameters", "of": {"nucleus": "119Sn"}, "method": {"name": "r²SCAN", "program": "dft", "known_error": "In our tests its isomer shifts missed 27 measured ones by 0.12 mm/s on average, and its splittings were typically a quarter off, and too large for tin(II)."}, "notes": ["The parameters are for atoms at rest. Velocities are for the γ ray of 23.87 keV. The splitting has the sign of eQVzz, for the excited level's tabulated quadrupole moment Q of −132 mb (Stone, IAEA, INDC(NDS)-0833, 2021). A site's number counts its element's sites in the structure's order.", "The isomer shift is against CaSnO₃ or SnO₂, from the density at the nucleus by a straight line that is fitted to the measured shifts of 27 sites. How well it ranks similar crystals hasn't been tested.", "Spin–orbit coupling is left out, which can move the gradients at and beside Sn. In our tests it moved some heavy elements' by next to nothing, and Bi's in Bi₂Se₃ by over half.", "Where the asymmetry is near 1, the signs and Vzz's axis say little.", "The remaining notes are on the crystal's structure and ground state.", "The gap of an oxide of Zn, Cd, In or tetravalent Sn in r²SCAN is often half the real one."], "caution": "The crystal's structure or ground state is in some doubt; see the notes after the results.", "structure": {"cell": {"a": 5.696, "b": 8.108, "c": 9.25, "alpha": 69.43, "beta": 78.15, "gamma": 85.81}, "sites": [["Sr", "1a", 0, 0, 0], ["Sr", "1a", 0.3197, 0.5628, 0.9475], ["Mg", "1a", 0.9558, 0.402, 0.7855], ["Zn", "1a", 0.1336, 0.0841, 0.3913], ["Zn", "1a", 0.3139, 0.345, 0.3825], ["Sn", "1a", 0.5665, 0.9508, 0.5087], ["Sn", "1a", 0.744, 0.5913, 0.3992], ["P", "1a", 0.3892, 0.7991, 0.2102], ["P", "1a", 0.5114, 0.2156, 0.7093], ["P", "1a", 0.7943, 0.3374, 0.1758], ["P", "1a", 0.9449, 0.7451, 0.7259], ["O", "1a", -0.0129, 0.8095, 0.8532], ["O", "1a", 0.1551, 0.6214, 0.6964], ["O", "1a", 0.205, 0.9288, 0.2566], ["O", "1a", 0.2669, 0.2569, 0.7964], ["O", "1a", 0.3312, 0.7838, 0.0625], ["O", "1a", 0.3801, 0.6111, 0.3432], ["O", "1a", 0.5039, 0.0261, 0.71], ["O", "1a", 0.5332, 0.3782, 0.1606], ["O", "1a", 0.5533, 0.3377, 0.5326], ["O", "1a", 0.6497, 0.8548, 0.1922], ["O", "1a", 0.7176, 0.2399, 0.7842], ["O", "1a", 0.7208, 0.6262, 0.7734], ["O", "1a", 0.81, 0.1569, 0.3103], ["O", "1a", 0.9013, 0.4839, 0.2149], ["O", "1a", 0.923, 0.8998, 0.5704], ["O", "1a", 0.9499, 0.3269, 0.0223]], "relaxed_in": "r²SCAN", "starting_structure": "a calculated one from the Materials Project"}, "values": {"sites": {"Sn1": {"isomer_shift_mm_per_s": 3.21, "quadrupole_splitting_mm_per_s": 1.72, "Vzz_1e21_V_per_m2": -18.6, "asymmetry": 0.88, "Vzz_axis": "at 41° to its shortest bond (to O)"}, "Sn2": {"isomer_shift_mm_per_s": 3.23, "quadrupole_splitting_mm_per_s": 1.63, "Vzz_1e21_V_per_m2": -19.6, "asymmetry": 0.08, "Vzz_axis": "at 56° to its shortest bond (to O)"}}, "mean_isomer_shift_mm_per_s": 3.22}, "ground_state": {"method": "r²SCAN", "program": "dft", "energy_above_hull_meV_per_atom": 106, "magnetic_order": "none"}, "notes_on_the_results": {"notes": ["By Löwdin's projections, Sn1's valence shell holds 1.71 s and 1.48 p electrons, of which the p orbital along the axis of Vzz holds 0.58 electrons, and the two across it 0.45 each on average; Sn2's valence shell holds 1.70 s and 1.36 p electrons, of which the p orbital along the axis of Vzz holds 0.60 electrons, and the two across it 0.38 each on average. These counts move charge from anions to cations, so they compare only between sites with like neighbours, and to about 0.03 electron. In our tests such counts followed large changes of a gradient, but not always those of about 10%. In a few test crystals an s electron was worth about +3.6 mm/s of shift, and a p electron −0.4.", "The remaining notes are on the crystal's structure and ground state.", "Learned potentials relaxed some other structures of this formula and put them higher, and DFT didn't calculate them, so one may still be lower."]}, "run_times": {"this_property": ["r²SCAN single point with electric field gradients (27 atoms, 112 k-points): 36 s on 16 vCPUs (AMD EPYC).", "r²SCAN single point (27 atoms, 112 k-points): 42 s on 16 vCPUs (AMD EPYC).", "Together these used 21 vCPU-minutes."]}}